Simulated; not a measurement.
{"formula": "CaYNi8C2", "space_group": "P6/mmm", "property": "Bader charges", "method": {"name": "r²SCAN, with Bader's analysis of the density", "program": "our DFT code", "known_error": "In our tests on over 100 crystals, our DFT code's and VASP's mean charges of an element differed by 0.01 e in the median, and by about 0.3 e at most, in perchlorates, where our DFT code's match a calculation with all the electrons."}, "notes": ["Sites are numbered by element in the order of the structure's list, and are given only where an element's atoms differ by 0.05 e or more.", "A Bader charge is not an oxidation state: in a salt it's usually smaller, and in an alloy it also counts how the atoms share the space.", "Our own script averages the atoms' charges, and gives any maximum of the density on a bond between two like atoms of a non-metal or metalloid to those atoms.", "Electrons between the atoms, as in an electride, count as an atom's unless the density has a maximum there."], "structure": {"cell": {"a": 4.98, "c": 6.663}, "sites": [["Ca", "1a", 0, 0, 0], ["Y", "1b", 0, 0, 0.5], ["Ni", "2d", "1/3", "2/3", 0.5], ["Ni", "6i", 0.5, 0, 0.1956], ["C", "2c", "1/3", "2/3", 0]], "relaxed_in": "r²SCAN", "starting_structure": "a calculated one, made by putting other elements into a structure from the Materials Project or the Crystallography Open Database and relaxing it with the learned potential PET-OMat"}, "values": {"mean_charges_e": {"Ca": 1.29, "Y": 1.72, "Ni": -0.13, "C": -0.98}, "charges_of_unlike_sites_e": {"Ni1": -0.4, "Ni2": -0.04}, "mean_basin_volumes_Å3": {"Ca": 11.3, "Y": 14.8, "Ni": 12.5, "C": 8.4}}, "ground_state": {"method": "r²SCAN", "program": "our DFT code", "energy_above_hull_meV_per_atom": 34, "magnetic_order": "none"}, "run_times": {"this_property": ["Our DFT code, r²SCAN single point with Bader charges (12 atoms, 800 k-points): 34 s on 4 vCPUs (AMD EPYC)."]}}